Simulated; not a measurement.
{"subject": "Diffusion of one Co adatom on two layers of pseudomorphic W on Ru(0001)", "series": ["Adatoms on two layers of pseudomorphic W on Ru(0001), in which the adatom changes", "Co adatoms on Ru(0001), with a pseudomorphic cap beneath them, in which the cap changes"], "substrate": "The cell has Ru₄₈W₃₂ and one adatom, in 10.79 × 10.79 Å at 60°, and is 24.0 Å high. It was cut from the hcp crystal (a = 2.697 Å in r²SCAN+rVV10, and r²SCAN+rVV10's c/a of 1.577), with close-packed rows along x, and its lowest 32 atoms are held. The added element's arrangement is a chosen model, begun on the sites that continue the metal's own stacking, and wasn't compared with others, such as mixed, clustered or misfitted ones. The clean slab was relaxed in each semilocal method, also from one random shake, after which it distorted by up to 0.44 Å in r²SCAN+rVV10 (which lowers the cell by 0.43 eV). Each method keeps its own lowest structure, and the others' began from r²SCAN+rVV10's. The lowest site's slab was also relaxed without its adatom. That found nothing lower in r²SCAN+rVV10, PBEsol and RPBE, though in r²SCAN+rVV10, PBEsol and RPBE the whole top layer has moved with the adatom on it, which may depend on the cell's size. No other reconstruction was tried, whatever the real face does.", "method": {"r²SCAN+rVV10": "Plane-wave PAW in the DFT code, with a cutoff of 510 eV (the middle of a smooth one), 3 × 3 k-points centred on Γ, Gaussian smearing of 0.15 eV extrapolated to zero, and a dipole correction. Spin is collinear, with a free moment. Each site and saddle is converged to 0.03 eV/Å on DFT's own forces, and each saddle's DFT curvature along its path is negative or nearly zero, unless a doubt says otherwise. Forces had an SCF tolerance of 1e-6 eV an atom, which is looser than the default. Each energy had the default, and the program's search for lower electronic states.", "PBEsol": "Converged in the same way at its own lattice constant (-0.2%), with a cutoff of 420 eV. r²SCAN+rVV10's points didn't give its barriers, so it had a search of its own, from those paths.", "RPBE": "Converged in the same way at its own lattice constant (+1.4%), with a cutoff of 420 eV. r²SCAN+rVV10's points didn't give its barriers, so it had a search of its own, from those paths.", "search": "The learned potential PET-OMat-S v1.0.0, corrected to this case's 442 r²SCAN+rVV10 points, proposed the structures. From 10 unlike places it found 36 sites and traced 96 paths between sites, and 6 exchanges with one surface atom, of which DFT followed the lowest if it came within about 0.6 eV of the hops. Every energy here is DFT's, but which sites a saddle joins, and the stability of each point in other directions, rest on that corrected potential. An exchange that DFT didn't follow can still end far below the adatom's lowest site.", "left_out": "The energies have no zero-point or thermal part, and no spin–orbit coupling. The cell is neutral, and the surface has no defects but those named."}, "known_errors": ["No measurement on a strained, capped, alloyed or partly covered metal was compared. Against 87 measured barriers on flat faces, mostly of metals, r²SCAN+rVV10's median error is 26% (0.08 eV), more often too high than too low, which misses our mark of 20%. Between cases that share an adatom or a substrate and differ by over 0.1 eV, it has the right order in 169 of 186 pairs, with a mean error of 47% of the mean difference. The measurements have errors too, and those of different laboratories sometimes differ severalfold. On the 67 that all three have, the median errors are 25% in r²SCAN+rVV10, 26% in PBEsol and 19% in RPBE.", "Against 26 measured adsorption energies of metal atoms, nearly all on metals, r²SCAN+rVV10's median error is 26% (0.53 eV; always guessing the measured median gives 15%), and it binds too strongly in 21. That misses our mark of 10%.", "A harder search from other starts, begun on another potential, was made for 24 random cases of this sort. It changed none of 31 barriers by over 0.03 eV, and 2 more had a value in only one of the searches. Rearranged structures are only met by chance, and it met one over 0.1 eV below the usual search's lowest in 1 of those cases. In one its lowest site was 1.6 eV (20%) higher.", "In 15 random cases on flat metals, two more layers with a finer k-mesh and more vacuum changed barriers by a mean of 0.01 eV (2% of their mean size) and at most 0.03 eV, and adsorption energies by a mean of 0.04 eV (1% or less of their mean size) and at most 0.14 eV. In 1 case the larger cell gave no barrier. In one more the two cells' lowest sites were unlike structures, 2.8 eV apart.", "In 11 random cases on flat metals, a wider cell changed barriers by a mean of 0.01 eV (3% of their mean size) and at most 0.07 eV, and adsorption energies by a mean of 0.04 eV (1% of their mean size) and at most 0.11 eV. In one more the two cells' lowest sites were unlike structures, 1.1 eV apart."], "meanings": "An adsorption energy is from the clean slab and the free atom, and is negative where the atom binds. A barrier for hopping is the highest saddle on the lowest route that was found from the adatom's lowest site to a copy of it, less that site's energy. A structure counts as rearranged, and not as a site, if an atom of the slab has left its place, or if the adatom lies over 2 Å below where it would touch the slab from above (by covalent radii).", "doubts": ["Some of these results are doubtful; see the notes after them."], "energies_eV": {"adsorption energy": {"r²SCAN+rVV10": -4.467, "PBEsol": -5.339, "RPBE": -4.121}}, "not_found": ["r²SCAN+rVV10 has no barrier for hopping in the easiest direction, as it didn't converge on the starting site.", "PBEsol has no barrier for hopping in the easiest direction, as its search ended with no route whose site and highest saddle it had both matched to converged ones.", "RPBE has no barrier for hopping in the easiest direction, as its search ended with no route whose site and highest saddle it had both matched to converged ones."], "agreement_between_methods": ["The adsorption energy spans 1.218 eV among these 3 methods, or 26% of their mean size.", "They agree on the sign of each energy that more than one of them gives."], "sites_and_saddles_in_r²SCAN+rVV10": {"lowest site": {"nearest_neighbours_A": "1 W at 2.39, 1 W at 2.40, 1 W at 2.78, 1 W at 2.84", "height_over_the_clean_slab's_outermost_atom_A": 1.82, "most_displaced_atom_of_the_slab": "W, by 0.94 Å, with its neighbours 1 W at 2.57, 1 W at 2.58, 1 W at 2.70, 1 W at 2.74, 1 W at 2.77, 1 Co at 2.78, 1 W at 2.84, 2 W at 2.86 Å", "adatom's_Bader_charge_e": -0.09, "adatom's_Hirshfeld_moment_muB": 2.01, "cell's_moment_muB": 2.29, "change_in_the_work_function_eV": -0.59, "atoms_around_the_adatom_A": "Co 0.00 0.00 0.00; W 0.82 1.30 -1.84; W -0.90 -1.16 -1.90; W 1.84 -1.07 -1.79; W -1.87 1.24 -1.75; W 0.79 -3.42 -1.80; W -0.26 3.61 -1.81; W 3.53 1.24 -1.82; W -3.56 -1.09 -1.87"}, "other site 1": {"energy_over_the_lowest_site_eV": 0.0, "place": "a bridge", "nearest_neighbours_A": "2 W at 2.40, 1 W at 2.78, 1 W at 2.84", "height_over_the_clean_slab's_outermost_atom_A": 1.82, "most_displaced_atom_of_the_slab": "W, by 0.23 Å", "adatom's_Bader_charge_e": -0.09, "adatom's_Hirshfeld_moment_muB": 2.01, "cell's_moment_muB": 2.3, "change_in_the_work_function_eV": -0.59, "atoms_around_the_adatom_A": "Co 0.00 0.00 0.00; W 1.54 0.06 -1.84; W -1.45 -0.19 -1.90; W -0.01 2.13 -1.80; W 0.14 -2.23 -1.76; W -2.57 2.39 -1.81; W 3.00 -2.03 -1.81; W 2.84 2.44 -1.83; W -2.73 -2.53 -1.87"}, "other site 2": {"energy_over_the_lowest_site_eV": 0.0, "nearest_neighbours_A": "1 W at 2.39, 1 W at 2.40, 1 W at 2.80, 1 W at 2.83", "height_over_the_clean_slab's_outermost_atom_A": 1.82, "most_displaced_atom_of_the_slab": "W, by 0.80 Å", "adatom's_Bader_charge_e": -0.09, "adatom's_Hirshfeld_moment_muB": 2.01, "cell's_moment_muB": 2.29, "change_in_the_work_function_eV": -0.59, "atoms_around_the_adatom_A": "Co 0.00 0.00 0.00; W -0.84 1.29 -1.84; W 0.88 -1.17 -1.90; W -1.85 -1.08 -1.79; W 1.85 1.22 -1.75; W -0.80 -3.43 -1.81; W 0.25 3.60 -1.81; W 3.55 -1.11 -1.87; W -3.54 1.23 -1.83"}, "other site 3": {"energy_over_the_lowest_site_eV": 0.001, "nearest_neighbours_A": "2 W at 2.40, 1 W at 2.79, 1 W at 2.84", "height_over_the_clean_slab's_outermost_atom_A": 1.82, "most_displaced_atom_of_the_slab": "W, by 0.97 Å, with its neighbours 1 Co at 2.40, 1 W at 2.54, 1 W at 2.59, 1 W at 2.67, 1 W at 2.73, 1 W at 2.74, 1 W at 2.75, 1 W at 2.82, 1 W at 3.00 Å", "adatom's_Bader_charge_e": -0.09, "adatom's_Hirshfeld_moment_muB": 2.01, "cell's_moment_muB": 2.29, "change_in_the_work_function_eV": -0.59, "atoms_around_the_adatom_A": "Co 0.00 0.00 0.00; W -0.71 -1.36 -1.84; W 0.57 1.35 -1.90; W 1.85 -1.06 -1.80; W -1.99 0.99 -1.75; W 3.36 1.02 -1.81; W -3.25 -1.58 -1.81; W -0.82 3.63 -1.88; W 0.70 -3.68 -1.83"}}, "in_the_other_searches": {"PBEsol": {"lowest site": {"nearest_neighbours_A": "1 W at 2.33, 1 W at 2.36, 1 W at 2.40", "size_of_the_adatom's_moment_muB": 0.62}}, "RPBE": {"lowest site": {"nearest_neighbours_A": "1 W at 2.39, 1 W at 2.42, 1 W at 2.51", "size_of_the_adatom's_moment_muB": 1.35}}}, "clean_surface": {"work_function_eV": {"r²SCAN+rVV10": 5.56, "PBEsol": 5.44, "RPBE": 5.19}, "top_layer's_d_band_centre_from_the_Fermi_level_eV": {"r²SCAN+rVV10": {"W": 0.14}}}, "free_atom": {"moment_muB": {"r²SCAN+rVV10": 3.0, "PBEsol": 3.0, "RPBE": 3.0}}, "notes_on_the_results": {"doubts": ["At the lowest site one of the slab's atoms has moved by 0.9 Å, so the adatom is partly embedded or the surface has buckled under it.", "At the lowest site an atom far from the adatom has moved by 0.9 Å, so its energy probably depends on the cell's size.", "At the other site 2 an atom far from the adatom has moved by 0.8 Å, so its energy probably depends on the cell's size.", "At the other site 3 an atom far from the adatom has moved by 0.9 Å, so its energy probably depends on the cell's size.", "The methods give the adatom unlike spins at its lowest site, with 2.0 μB in r²SCAN+rVV10, 0.6 μB in PBEsol and 1.4 μB in RPBE."]}, "run_times": ["r²SCAN+rVV10 relaxation of a bulk metal in the DFT code (2 atoms): 12 s on 8 vCPUs (AMD EPYC).", "r²SCAN+rVV10 relaxation of a clean slab (80 atoms): 661 s on 16 vCPUs (AMD EPYC).", "search for sites and paths on the learned potential PET-OMat-S v1.0.0 (81 atoms): 1,931 s on 8 vCPUs (AMD EPYC).", "r²SCAN+rVV10 single points that steer the search in the DFT code, 32 runs (81 atoms): 247 to 1,413 s each on 16 vCPUs (AMD EPYC, AMD EPYC 9755, Intel Xeon, Intel Xeon Platinum 8488C).", "search for sites and paths on the learned potential PET-OMat-S v1.0.0, corrected to the DFT points so far, 31 runs (81 atoms): 388 to 7,175 s each on 16 vCPUs (AMD EPYC, Intel Xeon).", "r²SCAN+rVV10 points that settle a minimum, and its search for lower states, in the DFT code, 2 runs (81 atoms): 5,446 to 5,701 s each on 16 vCPUs (Intel Xeon).", "r²SCAN+rVV10 points that settle a saddle, and its search for lower states, in the DFT code, 4 runs (81 atoms): 830 to 7,893 s each on 16 vCPUs (Intel Xeon).", "r²SCAN+rVV10 single points that steer the search in the DFT code, 43 runs (81 atoms): 14 to 45 s each on one H100.", "r²SCAN+rVV10 points that settle a minimum, and its search for lower states, in the DFT code, 14 runs (81 atoms): 54 to 164 s each on one H100.", "r²SCAN+rVV10 points that settle a saddle, and its search for lower states, in the DFT code, 30 runs (81 atoms): 61 to 205 s each on one H100.", "search for sites and paths on the learned potential PET-OMat-S v1.0.0, corrected to the DFT points so far (81 atoms): 3,700 s on 8 vCPUs (AMD EPYC).", "r²SCAN+rVV10 single point of a clean slab, with the search for lower states, in the DFT code (80 atoms): 1,298 s on 16 vCPUs (Intel Xeon 6975P-C).", "r²SCAN+rVV10 states of a free atom in the DFT code (1 atoms): 152 s on 8 vCPUs (AMD EPYC).", "PBEsol relaxation of a bulk metal in the DFT code (2 atoms): 8 s on 8 vCPUs (AMD EPYC).", "PBEsol relaxation of a clean slab, 2 runs (80 atoms): 48 to 378 s each on 16 vCPUs (AMD EPYC).", "PBEsol single point of a clean slab, with the search for lower states, in the DFT code (80 atoms): 827 s on 16 vCPUs (Intel Xeon).", "PBEsol states of a free atom in the DFT code (1 atoms): 26 s on 8 vCPUs (AMD EPYC).", "PBEsol points that settle a minimum, and its search for lower states, in the DFT code, 7 runs (81 atoms): 58 to 95 s each on one H100.", "PBEsol single points that steer the search in the DFT code, 45 runs (81 atoms): 11 to 33 s each on one H100.", "PBEsol points that settle a saddle, and its search for lower states, in the DFT code, 15 runs (81 atoms): 34 to 233 s each on one H100.", "RPBE relaxation of a bulk metal in the DFT code (2 atoms): 8 s on 8 vCPUs (AMD EPYC).", "RPBE relaxation of a clean slab, 2 runs (80 atoms): 49 to 370 s each on 16 vCPUs (AMD EPYC).", "RPBE single point of a clean slab, with the search for lower states, in the DFT code (80 atoms): 451 s on 16 vCPUs (Intel Xeon 6975P-C).", "RPBE states of a free atom in the DFT code (1 atoms): 30 s on 8 vCPUs (AMD EPYC).", "RPBE points that settle a minimum, and its search for lower states, in the DFT code, 7 runs (81 atoms): 36 to 83 s each on one H100.", "RPBE single points that steer the search in the DFT code, 52 runs (81 atoms): 11 to 39 s each on one H100.", "RPBE points that settle a saddle, and its search for lower states, in the DFT code, 14 runs (81 atoms): 49 to 109 s each on one H100.", "r²SCAN+rVV10 relaxation of a clean slab (80 atoms): 15 s on one H100.", "r²SCAN+rVV10 single point of a clean slab, with the search for lower states, in the DFT code (80 atoms): 42 s on one H100.", "PBEsol relaxation of a clean slab (80 atoms): 13 s on one H100.", "PBEsol single point of a clean slab, with the search for lower states, in the DFT code (80 atoms): 37 s on one H100.", "RPBE relaxation of a clean slab (80 atoms): 14 s on one H100.", "RPBE single point of a clean slab, with the search for lower states, in the DFT code (80 atoms): 25 s on one H100."]}